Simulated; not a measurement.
{"formula": "SrAl2Cl8", "space_group": "I4_1/acd", "property": "infrared spectrum", "method": {"name": "r²SCAN+rVV10, from the harmonic vibrations at Γ and the Born charges, with the response to a field in r²SCAN", "program": "dft", "known_error": "In our tests of r²SCAN on 200 measured infrared and Raman lines of 41 crystals, half of the frequencies were within 1.6% and nine in ten within 7%, soft ones worst, but no intensity was compared with a measurement."}, "notes": ["By symmetry, the optical modes are 7A1g + 8B1g + 8B2g + 17Eg, seen in Raman spectra alone; 8A2u + 16Eu, seen in infrared spectra alone; and 7A1u + 9A2g + 8B1u + 8B2u, seen in neither.", "Only a few kinds of bond are examined in naming a mode's motion, so it may also stretch others.", "The lines are at their harmonic, transverse frequencies, and a negative one is imaginary. Stability away from Γ wasn't calculated. Intensities are areas, averaged over directions and for a mole of the formula as it's written. A relative one has the largest as 100, and is null where symmetry forbids the line. Brackets give the direction of the field that is absorbed. Only the main shares of the kinetic energy are given.", "The remaining notes are on the crystal's structure and ground state.", "A real form can lie above another if it is made at high pressure or temperature. DFT can also misrank two forms, as r²SCAN puts rutile above anatase, and hcp Co above bcc.", "The gap of a halide in r²SCAN+rVV10 is typically 25 to 35% too narrow, by our tests."], "caution": "Some of these results are doubtful; see the notes after them.", "values": {"infrared_active_lines": 24, "strongest_line_cm-1": 488, "its_intensity_km_per_mol": 883, "total_intensity_km_per_mol": 2013, "highest_polar_longitudinal_frequency_cm-1": 548, "lines": [{"frequency_cm-1": -6, "symmetry": "Eu (⊥ c)", "relative_intensity": 0, "raman_active": false, "kinetic_energy": "Cl 94%", "motion": "turns AlCl₄ groups"}, {"frequency_cm-1": 19, "symmetry": "Eg", "relative_intensity": null, "raman_active": true, "kinetic_energy": "Cl 95%", "motion": "turns AlCl₄ groups"}, {"frequency_cm-1": 27, "symmetry": "A2g", "relative_intensity": null, "raman_active": false, "kinetic_energy": "Cl 71%, Sr 21%"}, {"frequency_cm-1": 36, "symmetry": "B2u", "relative_intensity": null, "raman_active": false, "kinetic_energy": "Cl 90%"}, {"frequency_cm-1": 36, "symmetry": "Eu (⊥ c)", "relative_intensity": 0, "raman_active": false, "kinetic_energy": "Cl 89%", "motion": "shifts AlCl₄ groups"}, {"frequency_cm-1": 36, "symmetry": "B2g", "relative_intensity": null, "raman_active": true, "kinetic_energy": "Cl 98%", "motion": "turns AlCl₄ groups"}, {"frequency_cm-1": 38, "symmetry": "A2g", "relative_intensity": null, "raman_active": false, "kinetic_energy": "Cl 88%", "motion": "turns AlCl₄ groups"}, {"frequency_cm-1": 42, "symmetry": "Eg", "relative_intensity": null, "raman_active": true, "kinetic_energy": "Cl 78%, Sr 15%"}, {"frequency_cm-1": 43, "symmetry": "B1u", "relative_intensity": null, "raman_active": false, "kinetic_energy": "Cl 81%, Al 18%", "motion": "shifts AlCl₄ groups"}, {"frequency_cm-1": 43, "symmetry": "Eg", "relative_intensity": null, "raman_active": true, "kinetic_energy": "Cl 71%, Sr 21%"}, {"frequency_cm-1": 44, "symmetry": "A2u (∥ c)", "relative_intensity": 0, "raman_active": false, "kinetic_energy": "Cl 77%", "motion": "shifts AlCl₄ groups"}, {"frequency_cm-1": 49, "symmetry": "B2g", "relative_intensity": null, "raman_active": true, "kinetic_energy": "Cl 84%, Al 16%", "motion": "shifts AlCl₄ groups"}, {"frequency_cm-1": 51, "symmetry": "B2u", "relative_intensity": null, "raman_active": false, "kinetic_energy": "Cl 89%"}, {"frequency_cm-1": 52, "symmetry": "B1g", "relative_intensity": null, "raman_active": true, "kinetic_energy": "Cl 90%", "motion": "shifts AlCl₄ groups"}, {"frequency_cm-1": 54, "symmetry": "A2u (∥ c)", "relative_intensity": 0, "raman_active": false, "kinetic_energy": "Cl 93%", "motion": "turns AlCl₄ groups"}, {"frequency_cm-1": 57, "symmetry": "Eg", "relative_intensity": null, "raman_active": true, "kinetic_energy": "Cl 67%, Sr 31%"}, {"frequency_cm-1": 59, "symmetry": "A2g", "relative_intensity": null, "raman_active": false, "kinetic_energy": "Cl 79%, Al 16%", "motion": "shifts AlCl₄ groups"}, {"frequency_cm-1": 60, "symmetry": "Eu (⊥ c)", "relative_intensity": 1, "raman_active": false, "kinetic_energy": "Cl 60%, Sr 39%"}, {"frequency_cm-1": 66, "symmetry": "B1u", "relative_intensity": null, "raman_active": false, "kinetic_energy": "Cl 79%, Sr 20%", "motion": "turns AlCl₄ groups"}, {"frequency_cm-1": 71, "symmetry": "Eg", "relative_intensity": null, "raman_active": true, "kinetic_energy": "Cl 70%, Sr 25%"}, {"frequency_cm-1": 74, "symmetry": "Eu (⊥ c)", "relative_intensity": 1, "raman_active": false, "kinetic_energy": "Cl 57%, Sr 33%"}, {"frequency_cm-1": 74, "symmetry": "A1u", "relative_intensity": null, "raman_active": false, "kinetic_energy": "Cl 78%, Al 22%", "motion": "shifts AlCl₄ groups"}, {"frequency_cm-1": 80, "symmetry": "B1g", "relative_intensity": null, "raman_active": true, "kinetic_energy": "Cl 70%, Sr 24%"}, {"frequency_cm-1": 81, "symmetry": "A1g", "relative_intensity": null, "raman_active": true, "kinetic_energy": "Cl 95%"}, {"frequency_cm-1": 81, "symmetry": "Eu (⊥ c)", "relative_intensity": 0, "raman_active": false, "kinetic_energy": "Cl 91%", "motion": "turns AlCl₄ groups"}, {"frequency_cm-1": 84, "symmetry": "A1u", "relative_intensity": null, "raman_active": false, "kinetic_energy": "Cl 100%", "motion": "turns AlCl₄ groups"}, {"frequency_cm-1": 86, "symmetry": "A2u (∥ c)", "relative_intensity": 2, "raman_active": false, "kinetic_energy": "Cl 88%", "motion": "turns AlCl₄ groups"}, {"frequency_cm-1": 89, "symmetry": "A1g", "relative_intensity": null, "raman_active": true, "kinetic_energy": "Cl 88%"}, {"frequency_cm-1": 90, "symmetry": "Eg", "relative_intensity": null, "raman_active": true, "kinetic_energy": "Cl 78%", "motion": "shifts AlCl₄ groups"}, {"frequency_cm-1": 97, "symmetry": "A2g", "relative_intensity": null, "raman_active": false, "kinetic_energy": "Cl 89%", "motion": "turns AlCl₄ groups"}, {"frequency_cm-1": 98, "symmetry": "B2u", "relative_intensity": null, "raman_active": false, "kinetic_energy": "Cl 95%", "motion": "turns AlCl₄ groups"}, {"frequency_cm-1": 99, "symmetry": "Eg", "relative_intensity": null, "raman_active": true, "kinetic_energy": "Cl 90%"}, {"frequency_cm-1": 101, "symmetry": "Eu (⊥ c)", "relative_intensity": 2, "raman_active": false, "kinetic_energy": "Cl 85%", "motion": "bends AlCl₄ groups"}, {"frequency_cm-1": 105, "symmetry": "B1u", "relative_intensity": null, "raman_active": false, "kinetic_energy": "Cl 85%", "motion": "bends AlCl₄ groups"}, {"frequency_cm-1": 107, "symmetry": "B1g", "relative_intensity": null, "raman_active": true, "kinetic_energy": "Cl 89%", "motion": "bends AlCl₄ groups"}, {"frequency_cm-1": 110, "symmetry": "B2g", "relative_intensity": null, "raman_active": true, "kinetic_energy": "Cl 96%", "motion": "turns AlCl₄ groups"}, {"frequency_cm-1": 111, "symmetry": "A1u", "relative_intensity": null, "raman_active": false, "kinetic_energy": "Cl 98%", "motion": "bends AlCl₄ groups"}, {"frequency_cm-1": 114, "symmetry": "B1u", "relative_intensity": null, "raman_active": false, "kinetic_energy": "Cl 56%, Sr 40%"}, {"frequency_cm-1": 116, "symmetry": "A1g", "relative_intensity": null, "raman_active": true, "kinetic_energy": "Cl 96%", "motion": "bends AlCl₄ groups"}, {"frequency_cm-1": 117, "symmetry": "B2g", "relative_intensity": null, "raman_active": true, "kinetic_energy": "Cl 83%, Al 17%", "motion": "shifts AlCl₄ groups"}, {"frequency_cm-1": 117, "symmetry": "B1g", "relative_intensity": null, "raman_active": true, "kinetic_energy": "Cl 58%, Sr 38%"}, {"frequency_cm-1": 118, "symmetry": "Eu (⊥ c)", "relative_intensity": 0, "raman_active": false, "kinetic_energy": "Cl 55%, Sr 39%"}, {"frequency_cm-1": 120, "symmetry": "B2u", "relative_intensity": null, "raman_active": false, "kinetic_energy": "Cl 84%, Al 16%", "motion": "shifts AlCl₄ groups"}, {"frequency_cm-1": 120, "symmetry": "Eg", "relative_intensity": null, "raman_active": true, "kinetic_energy": "Cl 57%, Sr 34%"}, {"frequency_cm-1": 127, "symmetry": "Eu (⊥ c)", "relative_intensity": 6, "raman_active": false, "kinetic_energy": "Cl 60%, Sr 35%"}, {"frequency_cm-1": 127, "symmetry": "Eg", "relative_intensity": null, "raman_active": true, "kinetic_energy": "Cl 55%, Sr 41%"}, {"frequency_cm-1": 141, "symmetry": "A2u (∥ c)", "relative_intensity": 5, "raman_active": false, "kinetic_energy": "Cl 48%, Sr 44%"}, {"frequency_cm-1": 143, "symmetry": "A2g", "relative_intensity": null, "raman_active": false, "kinetic_energy": "Cl 47%, Sr 44%"}, {"frequency_cm-1": 162, "symmetry": "Eu (⊥ c)", "relative_intensity": 0, "raman_active": false, "kinetic_energy": "Cl 87%", "motion": "bends AlCl₄ groups"}, {"frequency_cm-1": 165, "symmetry": "Eg", "relative_intensity": null, "raman_active": true, "kinetic_energy": "Cl 87%", "motion": "bends AlCl₄ groups"}, {"frequency_cm-1": 165, "symmetry": "B1u", "relative_intensity": null, "raman_active": false, "kinetic_energy": "Cl 85%", "motion": "bends AlCl₄ groups"}, {"frequency_cm-1": 167, "symmetry": "B1g", "relative_intensity": null, "raman_active": true, "kinetic_energy": "Cl 80%, Al 17%", "motion": "bends AlCl₄ groups"}, {"frequency_cm-1": 172, "symmetry": "A1g", "relative_intensity": null, "raman_active": true, "kinetic_energy": "Cl 83%, Al 17%", "motion": "bends AlCl₄ groups"}, {"frequency_cm-1": 172, "symmetry": "A1u", "relative_intensity": null, "raman_active": false, "kinetic_energy": "Cl 92%", "motion": "bends AlCl₄ groups"}, {"frequency_cm-1": 173, "symmetry": "A2u (∥ c)", "relative_intensity": 7, "raman_active": false, "kinetic_energy": "Cl 77%", "motion": "bends AlCl₄ groups"}, {"frequency_cm-1": 177, "symmetry": "A2g", "relative_intensity": null, "raman_active": false, "kinetic_energy": "Cl 78%", "motion": "bends AlCl₄ groups"}, {"frequency_cm-1": 178, "symmetry": "Eu (⊥ c)", "relative_intensity": 5, "raman_active": false, "kinetic_energy": "Cl 83%", "motion": "bends AlCl₄ groups"}, {"frequency_cm-1": 180, "symmetry": "Eg", "relative_intensity": null, "raman_active": true, "kinetic_energy": "Cl 84%", "motion": "bends AlCl₄ groups"}, {"frequency_cm-1": 180, "symmetry": "B2u", "relative_intensity": null, "raman_active": false, "kinetic_energy": "Cl 88%", "motion": "bends AlCl₄ groups"}, {"frequency_cm-1": 181, "symmetry": "B2g", "relative_intensity": null, "raman_active": true, "kinetic_energy": "Cl 84%, Al 16%", "motion": "bends AlCl₄ groups"}, {"frequency_cm-1": 183, "symmetry": "Eu (⊥ c)", "relative_intensity": 9, "raman_active": false, "kinetic_energy": "Cl 86%", "motion": "bends AlCl₄ groups"}, {"frequency_cm-1": 186, "symmetry": "A1g", "relative_intensity": null, "raman_active": true, "kinetic_energy": "Cl 99%", "motion": "bends AlCl₄ groups"}, {"frequency_cm-1": 186, "symmetry": "Eg", "relative_intensity": null, "raman_active": true, "kinetic_energy": "Cl 82%", "motion": "bends AlCl₄ groups"}, {"frequency_cm-1": 187, "symmetry": "A1u", "relative_intensity": null, "raman_active": false, "kinetic_energy": "Cl 97%", "motion": "bends AlCl₄ groups"}, {"frequency_cm-1": 192, "symmetry": "B1u", "relative_intensity": null, "raman_active": false, "kinetic_energy": "Cl 79%, Sr 18%", "motion": "bends AlCl₄ groups"}, {"frequency_cm-1": 192, "symmetry": "B1g", "relative_intensity": null, "raman_active": true, "kinetic_energy": "Cl 75%, Sr 24%", "motion": "bends AlCl₄ groups"}, {"frequency_cm-1": 205, "symmetry": "Eu (⊥ c)", "relative_intensity": 4, "raman_active": false, "kinetic_energy": "Cl 83%, Al 17%", "motion": "bends AlCl₄ groups"}, {"frequency_cm-1": 206, "symmetry": "A2u (∥ c)", "relative_intensity": 6, "raman_active": false, "kinetic_energy": "Cl 84%, Al 16%", "motion": "bends AlCl₄ groups"}, {"frequency_cm-1": 216, "symmetry": "Eg", "relative_intensity": null, "raman_active": true, "kinetic_energy": "Cl 81%, Al 19%", "motion": "bends AlCl₄ groups"}, {"frequency_cm-1": 216, "symmetry": "A2g", "relative_intensity": null, "raman_active": false, "kinetic_energy": "Cl 82%, Al 18%", "motion": "bends AlCl₄ groups"}, {"frequency_cm-1": 217, "symmetry": "B2u", "relative_intensity": null, "raman_active": false, "kinetic_energy": "Cl 89%", "motion": "bends AlCl₄ groups"}, {"frequency_cm-1": 226, "symmetry": "B2g", "relative_intensity": null, "raman_active": true, "kinetic_energy": "Cl 87%", "motion": "bends AlCl₄ groups"}, {"frequency_cm-1": 349, "symmetry": "B1u", "relative_intensity": null, "raman_active": false, "kinetic_energy": "Cl 100%", "motion": "stretches Al–Cl symmetrically"}, {"frequency_cm-1": 352, "symmetry": "Eu (⊥ c)", "relative_intensity": 0, "raman_active": false, "kinetic_energy": "Cl 100%", "motion": "stretches Al–Cl symmetrically"}, {"frequency_cm-1": 354, "symmetry": "A1u", "relative_intensity": null, "raman_active": false, "kinetic_energy": "Cl 100%", "motion": "stretches Al–Cl symmetrically"}, {"frequency_cm-1": 356, "symmetry": "B1g", "relative_intensity": null, "raman_active": true, "kinetic_energy": "Cl 100%", "motion": "stretches Al–Cl symmetrically"}, {"frequency_cm-1": 359, "symmetry": "Eg", "relative_intensity": null, "raman_active": true, "kinetic_energy": "Cl 100%", "motion": "stretches Al–Cl symmetrically"}, {"frequency_cm-1": 361, "symmetry": "A1g", "relative_intensity": null, "raman_active": true, "kinetic_energy": "Cl 100%", "motion": "stretches Al–Cl symmetrically"}, {"frequency_cm-1": 481, "symmetry": "Eu (⊥ c)", "relative_intensity": 2, "raman_active": false, "kinetic_energy": "Al 64%, Cl 36%", "motion": "stretches Al–Cl antisymmetrically"}, {"frequency_cm-1": 484, "symmetry": "A1g", "relative_intensity": null, "raman_active": true, "kinetic_energy": "Al 61%, Cl 39%", "motion": "stretches Al–Cl antisymmetrically"}, {"frequency_cm-1": 485, "symmetry": "Eg", "relative_intensity": null, "raman_active": true, "kinetic_energy": "Al 63%, Cl 37%", "motion": "stretches Al–Cl antisymmetrically"}, {"frequency_cm-1": 485, "symmetry": "A2u (∥ c)", "relative_intensity": 20, "raman_active": false, "kinetic_energy": "Al 64%, Cl 36%", "motion": "stretches Al–Cl antisymmetrically"}, {"frequency_cm-1": 487, "symmetry": "B1u", "relative_intensity": null, "raman_active": false, "kinetic_energy": "Al 64%, Cl 36%", "motion": "stretches Al–Cl antisymmetrically"}, {"frequency_cm-1": 488, "symmetry": "Eu (⊥ c)", "relative_intensity": 100, "raman_active": false, "kinetic_energy": "Al 63%, Cl 36%", "motion": "stretches Al–Cl antisymmetrically"}, {"frequency_cm-1": 490, "symmetry": "B1g", "relative_intensity": null, "raman_active": true, "kinetic_energy": "Al 62%, Cl 38%", "motion": "stretches Al–Cl antisymmetrically"}, {"frequency_cm-1": 494, "symmetry": "B2u", "relative_intensity": null, "raman_active": false, "kinetic_energy": "Al 65%, Cl 35%", "motion": "stretches Al–Cl antisymmetrically"}, {"frequency_cm-1": 494, "symmetry": "A1u", "relative_intensity": null, "raman_active": false, "kinetic_energy": "Al 64%, Cl 36%", "motion": "stretches Al–Cl antisymmetrically"}, {"frequency_cm-1": 495, "symmetry": "B2g", "relative_intensity": null, "raman_active": true, "kinetic_energy": "Al 62%, Cl 38%", "motion": "stretches Al–Cl antisymmetrically"}, {"frequency_cm-1": 507, "symmetry": "A2g", "relative_intensity": null, "raman_active": false, "kinetic_energy": "Al 64%, Cl 35%", "motion": "stretches Al–Cl antisymmetrically"}, {"frequency_cm-1": 511, "symmetry": "Eg", "relative_intensity": null, "raman_active": true, "kinetic_energy": "Al 64%, Cl 36%", "motion": "stretches Al–Cl antisymmetrically"}, {"frequency_cm-1": 518, "symmetry": "A2u (∥ c)", "relative_intensity": 45, "raman_active": false, "kinetic_energy": "Al 70%, Cl 30%", "motion": "stretches Al–Cl antisymmetrically"}, {"frequency_cm-1": 521, "symmetry": "Eu (⊥ c)", "relative_intensity": 12, "raman_active": false, "kinetic_energy": "Al 68%, Cl 32%", "motion": "stretches Al–Cl antisymmetrically"}, {"frequency_cm-1": 525, "symmetry": "A2g", "relative_intensity": null, "raman_active": false, "kinetic_energy": "Al 69%, Cl 31%", "motion": "stretches Al–Cl antisymmetrically"}, {"frequency_cm-1": 532, "symmetry": "Eg", "relative_intensity": null, "raman_active": true, "kinetic_energy": "Al 68%, Cl 32%", "motion": "stretches Al–Cl antisymmetrically"}, {"frequency_cm-1": 545, "symmetry": "B2u", "relative_intensity": null, "raman_active": false, "kinetic_energy": "Al 69%, Cl 31%", "motion": "stretches Al–Cl antisymmetrically"}, {"frequency_cm-1": 548, "symmetry": "B2g", "relative_intensity": null, "raman_active": true, "kinetic_energy": "Al 69%, Cl 31%", "motion": "stretches Al–Cl antisymmetrically"}]}, "structure": {"origin_choice": 2, "cell": {"a": 11.23, "c": 20.576}, "sites": [["Sr", "8b", 0, 0.25, 0.125], ["Al", "16e", 0.0346, 0, 0.25], ["Cl", "32g", 0.0708, 0.0064, 0.8365], ["Cl", "32g", 0.0931, 0.1085, 0.0124]], "relaxed_in": "r²SCAN+rVV10", "starting_structure": "a calculated one from the Materials Project"}, "ground_state": {"method": "r²SCAN+rVV10", "program": "dft", "energy_above_hull_meV_per_atom": 11, "magnetic_order": "none"}, "notes_on_the_results": {"notes": ["The Born charges, as means over directions and each element's atoms, are 2.33 for Sr, 2.35 for Al and −0.88 for Cl. A line's dipole needn't follow from the mean Born charges, since their principal values run from −1.36 to −0.45 for Cl.", "The lowest vibration at Γ, at 6i cm⁻¹, is too near zero to tell whether the crystal would distort.", "The remaining notes are on the crystal's structure and ground state.", "The crystal lies 11 meV per atom above another structure of this formula, one from the Materials Project in space group P2/c."]}, "run_times": {"this_property": ["r²SCAN+rVV10 finite-difference Γ-point phonons with their ground state (44 atoms, 2×2×2 k-mesh): 3.3 min on 16 vCPUs (Intel Xeon).", "r²SCAN DFPT permittivity and Born charges with their ground state (44 atoms, 2×2×2 k-mesh, further k-points of its own for the field's response): 48 s on 16 vCPUs (AMD EPYC).", "Together these used 65 vCPU-minutes."]}}